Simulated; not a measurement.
{"formula": "Sr11In7", "space_group": "Fm-3m", "property": "orbital make-up of the electronic states", "method": {"name": "r²SCAN, with Löwdin's projections of the states", "program": "our DFT code", "known_error": "In our tests on 61 crystals, our DFT code and VASP agreed within 0.05 eV on a centre and 1 point on a share nine times in ten, but another choice of orbitals often changes a share by 10 to 60% of itself, and typically moves a centre by 0.1 eV, or by 0.3 for an early metal's d and 0.7 for a metal's p."}, "notes": ["Our DFT code projects the states on free atoms' orbitals, made orthogonal by Löwdin's method, and our own script averages over energy, so counts and shares are approximate.", "A shell's centre is the mean energy of the middle 80% of its filled states, over all its element's atoms, and its marks are the means around their 10% and 90% points. Its count includes its share of the bonds, so a formally empty shell has one too.", "Energies are from the Fermi level, and states are counted down to −17 eV. A shell may have gaps between its marks, so its centre is a mean and needn't be a level. Weight in a distant band can pull a mark far out, and the centre too.", "Densities of states are of both spins, and are converged to about 5%, except beside narrow peaks and in dips. Those at the Fermi level are averaged over about 0.1 eV, so beside a steep edge they take in its tail.", "The rest of the states lies in shells that aren't named, such as most elements' outer s, or in no orbital, as between the atoms. Most metals' empty p shells aren't projected on, so their neighbours' counts and shares take in part of that weight.", "The empty d shell of Sr is projected on for the shares, and not for the counts.", "The d shell of Sr is wide enough to take in part of the neighbours' states, so its weight at the Fermi level can be too high.", "These states are calculated without spin–orbit coupling, which would split In 5p."], "caution": "The crystal's structure or ground state is in some doubt; see the notes after the results.", "values": {"filled_shells": {"In 5s": {"electrons_per_atom": 1.5, "centre_eV": -4.94, "lower_mark_eV": -7.0, "upper_mark_eV": -2.5}, "In 5p": {"electrons_per_atom": 3.1, "centre_eV": -1.16, "lower_mark_eV": -3.5, "upper_mark_eV": -0.3}}, "states_at_the_fermi_level_per_eV_per_atom": 0.36, "mean_states_per_eV_per_atom_in_ranges_from_the_fermi_level": {"−1.5 to 0 eV": 0.73, "−0.3 to 0 eV": 0.65, "0 to 0.3 eV": 0.42, "0 to 1.5 eV": 0.87}, "shares_at_the_fermi_level_percent": {"In 5p": 45, "Sr 4d": 45, "In 5s": 1, "the rest": 9}, "states_at_the_fermi_level_per_eV_per_atom_of_its_element": {"Sr 4d": 0.27, "In 5s": 0.01, "In 5p": 0.42}}, "structure": {"cell": {"a": 17.815}, "sites": [["Sr", "4a", 0, 0, 0], ["Sr", "4b", 0.5, 0.5, 0.5], ["Sr", "32f", 0.3705, 0.3705, 0.3705], ["Sr", "48h", 0, 0.1677, 0.1677], ["In", "24e", 0.2813, 0, 0], ["In", "32f", 0.19, 0.19, 0.19]], "relaxed_in": "r²SCAN", "starting_structure": "a calculated one from the Materials Project"}, "ground_state": {"method": "r²SCAN", "program": "our DFT code", "energy_above_hull_meV_per_atom": 11, "magnetic_order": "antiferromagnetic"}, "notes_on_the_results": {"notes": ["Within 1.5 eV of the Fermi level the density of states, per eV and atom and averaged over about 0.1 eV, is highest (1.20) at +0.65 eV. Within 1.5 eV of the Fermi level it is lowest (0.36) at the Fermi level.", "The remaining notes are on the crystal's structure and ground state.", "DFT often gives a metal weak moments that the real one lacks, so this one's may not be real."]}, "run_times": {"this_property": ["Our DFT code, r²SCAN single point with density of states, 4 runs (72 atoms, 3×3×3 k-mesh, 144-point k-mesh for the density of states, spin-polarised): 44 to 50 min each on 16 vCPUs (AMD EPYC), summing to 3.2 h.", "Of these, the runs added for the analysis of the shells (methods run: r²SCAN) used 26 vCPU-hours.", "Of these, the runs added for the analysis of the Fermi level (methods run: r²SCAN) used 25 vCPU-hours.", "A calculation may also rest on runs that weren't added for it."]}}